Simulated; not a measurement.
{"formula": "LaAlGe", "space_group": "I4_1md", "property": "Seebeck coefficient against doping and temperature", "of": {"carriers": "holes"}, "method": {"name": "Boltzmann equation at a constant relaxation time, on r²SCAN's bands with spin–orbit coupling", "program": "The DFT code and BoltzTraP2 26.3.1", "known_error": "In our tests on six undoped semimetals at 300 K, it had the wrong sign in four, and missed the measured coefficients by 9 to 177 μV/K. In later tests with the DFT code on ScAs and WSi₂, whose bands overlap by over 1 eV, it had the right signs, and missed their small coefficients by up to 7 μV/K. Our only test on a doped crystal whose bands overlap by over 0.1 eV in r²SCAN was Cu₃SbSe₄, which is really a semiconductor, and there it missed measured coefficients by up to 340 μV/K."}, "notes": ["BoltzTraP2 interpolated the bands from 672 k-points that symmetry leaves distinct, and misses further points near the edges by about 4 meV.", "Each mass is that of one parabolic band with as many holes and the same conductivity or Seebeck coefficient. Those are of the holes alone, and count the undoped crystal's own among them.", "The values without an axis are for grains of all orientations side by side.", "While one sign of carrier conducts, the coefficient depends on how the relaxation time changes with energy, and not on its length. The second set of values has scattering in proportion to the density of states, which in doped crystals missed measurements by more, nearly always falling short, and sometimes had the wrong sign. Among undoped semimetals it had the measured sign in CoSi, NbP, NbAs, TaAs and ScAs, but on r²SCAN's bands not in Fe₂VAl.", "Doping only moves the Fermi level in the static crystal's bands, which is crude at 10²¹ per cm³. Phonon drag and polarons are left out, and whether the crystal can be so doped or so heated isn't calculated."], "caution": "Some of these results are doubtful; see the notes after them.", "structure": {"cell": {"a": 4.377, "c": 14.759}, "sites": [["La", "4a", 0, 0, 0], ["Al", "4a", 0, 0, 0.4167], ["Ge", "4a", 0, 0, 0.5837]], "relaxed_in": "r²SCAN", "starting_structure": "a measured one from the Crystallography Open Database"}, "values": {"net_doping_per_cm3": [1e+18, 1e+19, 1e+20, 1e+21], "seebeck_coefficient_microvolt_per_K": {"300 K": [-7, -5, 21, 43], "600 K": [1, 3, 20, 65], "900 K": [-2, -1, 9, 60]}, "seebeck_coefficient_with_scattering_by_density_of_states_microvolt_per_K": {"300 K": [18, 17, 14, 4], "600 K": [13, 13, 13, 8], "900 K": [9, 10, 11, 15]}, "seebeck_coefficient_by_axis_microvolt_per_K": {"a": {"300 K": [-14, -12, 15, 44], "600 K": [-3, -1, 16, 67], "900 K": [-2, -1, 9, 63]}, "c": {"300 K": [14, 16, 36, 41], "600 K": [14, 16, 33, 59], "900 K": [-1, 0, 10, 52]}}, "conductivity_over_relaxation_time_1e18_per_ohm_m_s": {"300 K": [38, 38, 39, 110], "600 K": [54, 54, 55, 98], "900 K": [73, 73, 74, 97]}, "conductivity_over_relaxation_time_by_axis_1e18_per_ohm_m_s": {"a": {"300 K": [43, 43, 43, 110], "600 K": [61, 61, 62, 110], "900 K": [82, 82, 82, 110]}, "c": {"300 K": [28, 28, 30, 89], "600 K": [41, 41, 42, 79], "900 K": [56, 56, 57, 75]}}, "undoped_seebeck_coefficient_microvolt_per_K": {"300 K": -8, "600 K": 1, "900 K": -2}, "undoped_seebeck_coefficient_with_scattering_by_density_of_states_microvolt_per_K": {"300 K": 18, "600 K": 13, "900 K": 9}, "undoped_seebeck_coefficient_by_axis_microvolt_per_K": {"a": {"300 K": -14, "600 K": -3, "900 K": -3}, "c": {"300 K": 14, "600 K": 14, "900 K": -1}}, "undoped_conductivity_over_relaxation_time_1e18_per_ohm_m_s": {"300 K": 38, "600 K": 54, "900 K": 73}, "undoped_conductivity_over_relaxation_time_by_axis_1e18_per_ohm_m_s": {"a": {"300 K": 43, "600 K": 61, "900 K": 82}, "c": {"300 K": 28, "600 K": 41, "900 K": 56}}, "undoped_carriers_of_each_sign_per_cm3": {"300 K": 1e+20, "600 K": 2.1e+20, "900 K": 3.8e+20}, "fermi_level_below_the_valence_band_top_eV": {"300 K": [0.16, 0.16, 0.18, 0.32], "600 K": [0.16, 0.17, 0.18, 0.31], "900 K": [0.17, 0.17, 0.18, 0.29]}, "conductivity_mass_in_electron_masses": {"300 K": [0.15, 0.15, 0.16, 0.27], "600 K": [0.2, 0.2, 0.21, 0.3], "900 K": [0.27, 0.27, 0.28, 0.35]}, "seebeck_mass_in_electron_masses": {"300 K": [0.85, 0.87, 0.98, 1.5], "600 K": [1.1, 1.1, 1.2, 1.3], "900 K": [1.2, 1.2, 1.3, 1.3]}, "highest_power_factor_over_relaxation_time_1e10_W_per_m_K2_s": {"300 K": 24, "600 K": 41, "900 K": 35}, "doping_at_that_power_factor_per_cm3": {"300 K": 6e+20, "600 K": 9e+20, "900 K": 1e+21}, "seebeck_coefficient_at_that_power_factor_microvolt_per_K": {"300 K": 56, "600 K": 67, "900 K": 60}, "overlap_of_these_bands_eV": 0.24}, "ground_state": {"method": "r²SCAN", "program": "dft", "energy_above_hull_meV_per_atom": 0, "magnetic_order": "none"}, "notes_on_the_results": {"notes": ["The undoped crystal's own electrons and holes change the coefficient by 10 μV/K or more up to 10²⁰ per cm³ at 300 K, up to 10²¹ at 600 K and up to 10²¹ at 900 K, and the second set's often at heavier doping and lower temperature too. Those values, of which some even have their sign reversed, hang on the overlap, and on giving electrons and holes the same relaxation time. r²SCAN can close a real gap. HSE06 gives these bands no gap.", "The bands have an overlap of 0.24 eV, against an overlap of 0.22 eV without spin–orbit coupling. A narrow gap or an overlap can change much with the method, and these results with it. r²SCAN puts empty f bands too low and filled ones too high, so these results would be unreliable if the narrow f bands of La lay near a band edge, which this calculation doesn't tell.", "Within 0.3 eV of their top, the valence bands have maxima at a point near k = (0.21, 0.2, 0.01) (4 valleys, with one spin), at a point near k = (0.2, 0.2, 0) (4 valleys, with one spin, 0.03 eV lower), at a point near k = (0.48, 0, 0) (4 valleys, with one spin, 0.08 eV lower), at a point near k = (0.21, 0, 1) (4 valleys, with one spin, 0.08 eV lower) and further off at other points. Here k is in the reciprocal axes of the conventional cell. Valleys with a barrier of under 15 meV between them count as one. Where the coupling parts the spins, a valley that is named for a point may lie beside it.", "If the real crystal has a gap, even HSE06 may leave it too narrow or closed, since the structure was relaxed without one, which can move the bonds that set it.", "The undoped values hang on the overlap, and the coefficient above all on the assumption that electrons and holes have the same relaxation time. At 300 and 900 K the two sets disagree even in its sign, so the bands alone don't settle it.", "The highest power factor is sought among the dopings of 10¹⁷ to 10²¹ per cm³ that give the coefficient the carriers' own sign, and leave the Fermi level within 0.5 eV of the overlap. At 900 K it is still rising at one of those limits. At 300, 600 and 900 K its coefficient is under 100 μV/K in size, so the carriers' own conduction of heat would leave a poor thermoelectric."]}, "run_times": {"this_property": ["r²SCAN+SOC single point with band energies, 4 runs (6 atoms, 400 k-points): from 24 s (bands at 38 k-points) to 46 s (bands at 263 k-points) on 16 vCPUs (AMD EPYC), summing to 2.5 min.", "BoltzTraP2, band interpolation and Boltzmann transport (6 atoms, 12 bands, 672 irreducible k-points): 26 s on 4 vCPUs (Intel Xeon).", "BoltzTraP2, band interpolation and search for valleys (6 atoms, 12 bands, 672 irreducible k-points): 22 s on 4 vCPUs (Intel Xeon).", "Together these used 42 vCPU-minutes."]}}